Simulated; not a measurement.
{"formula": "CdO", "space_group": "P6_3mc", "property": "electric field gradients and quadrupole couplings", "method": {"name": "r²SCAN", "program": "dft", "known_error": "In our tests on 74 crystals, 83 quadrupole couplings of various elements lay typically 10% from the measured ones, and within 25% four times in five, though small ones can be far off."}, "notes": ["The gradients are for atoms at rest. Vzz is the tensor's principal value of largest size. A coupling is the size of eQVzz/h, for the isotope's tabulated quadrupole moment Q (Stone, IAEA, INDC(NDS)-0833, 2021). A site's number counts its element's sites in the structure's order.", "The remaining notes are on the crystal's structure and ground state.", "The gap of an oxide of Zn, Cd, In or tetravalent Sn in r²SCAN is often half the real one."], "structure": {"cell": {"a": 3.608, "c": 11.568}, "sites": [["Cd", "2a", 0, 0, 0], ["Cd", "2b", "1/3", "2/3", 0.2503], ["O", "2a", 0, 0, 0.1909], ["O", "2b", "1/3", "2/3", 0.4404]], "relaxed_in": "r²SCAN", "starting_structure": "a calculated one from the Alexandria database"}, "values": {"sites": {"Cd1": {"Vzz_1e21_V_per_m2": 1.22, "asymmetry": 0.0}, "Cd2": {"Vzz_1e21_V_per_m2": 0.85, "asymmetry": 0.0}, "O1": {"Vzz_1e21_V_per_m2": -0.33, "asymmetry": 0.0, "Vzz_axis": "along c (towards a neighbouring Cd)", "isotope": "17O", "quadrupole_coupling_size_MHz": 0.202, "highest_NQR_line_MHz": 0.061}, "O2": {"Vzz_1e21_V_per_m2": -0.37, "asymmetry": 0.0, "Vzz_axis": "along c (towards a neighbouring Cd)", "isotope": "17O", "quadrupole_coupling_size_MHz": 0.231, "highest_NQR_line_MHz": 0.069}}}, "ground_state": {"method": "r²SCAN", "program": "dft", "energy_above_hull_meV_per_atom": 87, "magnetic_order": "none"}, "notes_on_the_results": {"notes": ["By Löwdin's projections, O1's p orbital along the axis of Vzz holds 1.78 electrons, and the two across it 1.77 each on average; O2's p orbital along the axis of Vzz holds 1.78 electrons, and the two across it 1.78 each on average. These counts move charge from anions to cations, so they compare only between sites with like neighbours, and to about 0.03 electron. In our tests an imbalance of under 0.2 electron followed the gradient poorly.", "The remaining notes are on the crystal's structure and ground state.", "The crystal lies 87 meV per atom above another structure of this formula, a measured one (COD 9006671) in space group Fm-3m."]}, "run_times": {"this_property": ["r²SCAN single point with electric field gradients (8 atoms, 400 k-points): 12 s on 4 vCPUs (AMD EPYC).", "r²SCAN single point (8 atoms, 400 k-points): 17 s on 4 vCPUs (AMD EPYC).", "Together these used 1.9 vCPU-minutes."]}}